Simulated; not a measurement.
{"conductor": "Al3Sc (L12)", "boundary": "Σ5 (310)[001] symmetric tilt boundary", "disorientation_deg": 36.9, "guest": "C as an interstitial", "series": ["The resistance that guests add to the Σ5 (310)[001] symmetric tilt boundary of Al3Sc (L12)", "The resistance that C adds to conductors' grain boundaries"], "method": "Landauer transmission at zero bias between two semi-infinite perfect crystals, from plane-wave PAW DFT in our DFT code, in r²SCAN, PBEsol and LAK (the meta-GGA of Lebeda, Aschebrock and Kümmel), all on one structure. The junction's potential comes from a slab of 157 atoms, with about 15 Å or more of each crystal, k-points that span 38 Å or more, a Gaussian smearing of 0.1 eV and no search for lower electronic states. Each crystal's potential comes from a bulk run of its own. The plane waves fade out smoothly around 390 eV in r²SCAN, 390 eV in PBEsol and 570 eV in LAK. The conductance per area, G, is averaged over the electrons' energies at 300 K, with the atoms at rest, and is summed over 633 inequivalent k-points in r²SCAN, which the program refined. With G₁ and G₂ the perfect crystals' ballistic conductances, the specific resistance is 1/G − (1/G₁ + 1/G₂)/2, a formula that takes the arriving electrons' directions to be randomised. 1 fΩ m² is 10⁻¹⁵ Ω m². Those sizes and methods are of the cell with 1.89 guests per nm². The clean boundary has the same cutoffs, in its own repeat.", "structure_found_by": "The clean boundary is flat, ordered and at 0 K. 14,203 trials on interatomic potentials, ranked by the learned potential PET-MAD, proposed its forms, at the crystal's own composition. r²SCAN relaxed the best in a periodic bicrystal, whose boundaries are about 15 Å apart, and this is the lowest that ended soundly, or the simplest that ties with it. It was then set between two perfect crystals at r²SCAN's lattice, which were held at the offset of that bicrystal's grains, and r²SCAN relaxed the 21 Å between them again, in a slab with about 7 Å or more of each. At 0.95 guests per nm², a learned potential proposed the guest's sites, r²SCAN relaxed 6 of them, and the lowest sound one was taken. Each denser cell starts from that site in a smaller repeat, with no new search, so it needn't be the lowest form at its coverage, and whether it would form wasn't calculated. Every cell was relaxed as a bicrystal with guests at one of its two boundaries, whose grains could part and slide, and then between perfect crystals as the clean one was. The guests are an ordered array, and not a random one. The dilute guest had no moment over 0.1 μB, so no cell has spin.", "tests": "On 15 ordered grain boundaries in 11 conductors, 25 Å of each crystal in the slab changed the resistance by at most 0.5%. Relaxing a region about 10 Å thicker around each of those boundaries changed its resistance by at most 2%. As a second code, SIESTA with TBtrans repeated 200 of our smaller ordered boundaries in PBEsol, on the same structures and by the same formula. Of those, 95 had a guest, and 183 were drawn at random. It gave no result on 2 more. Our DFT code's whole resistance differed from SIESTA's by a median 1.3%, and by at most 20%. In seven null tests, in which the guest was the host's own atom in a shaken supercell, the resistance came within 1.5% of the clean boundary's, and our margin for a real change is twice that. Without the refined run, what the guests add in the main method moved by a median 0.2% of the clean boundary's resistance, and by at most 3%, in 51 cells of 19 cases. A null test at copper's coherent twin was then 3.6% off, so without that run the margin is 7% at a boundary that reflects under a tenth.", "lab_check": "We found no usable measurement of what a known amount of an impurity adds to a boundary's resistance. On elemental metals' clean boundaries this method missed its lab check, as in earlier studies, since real polycrystals resisted up to several times as much.", "the_dilute_site": {"about": "In r²SCAN, PBEsol and RPBE, on r²SCAN's structures, scaled to each method's lattice, at a fixed length and at 0 K. A negative energy favours the boundary over the guest's lowest such site in the bulk. In 20 tests, twice the area moved such an energy by about 0.04 eV on average (3 to 6% of the mean size), and by 0.2 eV at most. The lab check above isn't of these energies.", "sort": "an added atom", "distance_from_the_boundary's_plane_A": 2.78, "segregation_energy_eV": {"r²SCAN": -0.86, "PBEsol": -0.82, "RPBE": -0.75}}, "by_coverage": [{"guests_per_nm2": 0.95, "guests'_spacing_along_their_rows_and_between_those_A": [8.2, 12.9], "doubts": ["Some of these results are doubtful; see the notes after them."], "results": {"r²SCAN": {"specific_resistance_fOhm_m2": 1.98, "conductance_per_fOhm_m2": 0.27, "perfect_crystal's_ballistic_conductance_per_fOhm_m2": 0.579, "percent_of_channels_reflected": 53.3, "program's_estimate_of_the_k_sum's_error_in_the_conductance_percent": 0.8}, "PBEsol": {"specific_resistance_fOhm_m2": 1.92, "conductance_per_fOhm_m2": 0.2743, "perfect_crystal's_ballistic_conductance_per_fOhm_m2": 0.581, "percent_of_channels_reflected": 52.8, "program's_estimate_of_the_k_sum's_error_in_the_conductance_percent": 0.7}, "LAK": {"specific_resistance_fOhm_m2": 2.01, "conductance_per_fOhm_m2": 0.2675, "perfect_crystal's_ballistic_conductance_per_fOhm_m2": 0.577, "percent_of_channels_reflected": 53.7, "program's_estimate_of_the_k_sum's_error_in_the_conductance_percent": 0.7}}, "clean_boundary's_specific_resistance_fOhm_m2": {"r²SCAN": 1.79, "PBEsol": 1.76, "LAK": 1.81}, "added_resistance_fOhm_m2": {"r²SCAN": 0.18, "PBEsol": 0.17, "LAK": 0.2}, "added_as_percent_of_the_clean": {"r²SCAN": 10, "PBEsol": 9, "LAK": 11}, "agreement": "All 3 methods with a value have it raise the resistance, by 9% to 11%.", "in_r²SCAN": {"guest's_neighbours_within_1.25_times_its_shortest_bonds_A": {"Al": [2.04, 2.04, 2.08], "Sc": [2.2, 2.21, 2.37]}, "widening_over_the_clean_boundary_A": 0.01, "grains'_slide_from_the_start_A": 0.02, "largest_change_in_a_distance_under_3.5_A_from_the_start_A": 0.01, "guest's_Bader_charge_e": "left out, as the program doubted its basins"}, "notes_on_the_results": {"doubts": ["In r²SCAN and PBEsol and LAK this cell or the clean one lacks the second, refined self-consistent run, so their difference is less sure."]}}, {"guests_per_nm2": 1.89, "guests'_spacing_along_their_rows_and_between_those_A": [4.1, 12.9], "doubts": ["Some of these results are doubtful; see the notes after them."], "results": {"r²SCAN": {"specific_resistance_fOhm_m2": 2.31, "conductance_per_fOhm_m2": 0.2478, "perfect_crystal's_ballistic_conductance_per_fOhm_m2": 0.578, "percent_of_channels_reflected": 57.2, "program's_estimate_of_the_k_sum's_error_in_the_conductance_percent": 0.6}, "PBEsol": {"specific_resistance_fOhm_m2": 2.2, "conductance_per_fOhm_m2": 0.2554, "perfect_crystal's_ballistic_conductance_per_fOhm_m2": 0.581, "percent_of_channels_reflected": 56.1, "program's_estimate_of_the_k_sum's_error_in_the_conductance_percent": 0.6}, "LAK": {"specific_resistance_fOhm_m2": 2.37, "conductance_per_fOhm_m2": 0.2439, "perfect_crystal's_ballistic_conductance_per_fOhm_m2": 0.577, "percent_of_channels_reflected": 57.7, "program's_estimate_of_the_k_sum's_error_in_the_conductance_percent": 0.7}}, "clean_boundary's_specific_resistance_fOhm_m2": {"r²SCAN": 1.79, "PBEsol": 1.76, "LAK": 1.81}, "added_resistance_fOhm_m2": {"r²SCAN": 0.52, "PBEsol": 0.44, "LAK": 0.56}, "added_as_percent_of_the_clean": {"r²SCAN": 29, "PBEsol": 25, "LAK": 31}, "agreement": "All 3 methods with a value have it raise the resistance, by 25% to 31%.", "in_r²SCAN": {"guest's_neighbours_within_1.25_times_its_shortest_bonds_A": {"Al": [2.04, 2.04, 2.07], "Sc": [2.2, 2.21, 2.36]}, "widening_over_the_clean_boundary_A": 0.01, "grains'_slide_from_the_start_A": 0.01, "largest_change_in_a_distance_under_3.5_A_from_the_start_A": 0.14, "guest's_Bader_charge_e": "left out, as the program doubted its basins"}, "notes_on_the_results": {"doubts": ["In r²SCAN and PBEsol and LAK this cell or the clean one lacks the second, refined self-consistent run, so their difference is less sure."]}}], "the_boundary": {"about": "In r²SCAN, for the clean boundary in the periodic bicrystal. A bond joins unlike atoms within 3.61 Å. An atom is disturbed if its neighbours lie, as a root mean square, over a tenth of the shortest bond from their places in either grain.", "lattice_constants_A": [4.087, 4.087, 4.087], "energy_J_m2": 0.948, "excess_volume_A3_per_A2": 0.36, "repeat's_area_A2": 52.8, "the_boundary's_plane_is": "no mirror or glide plane", "disturbed_atoms_per_nm2": 36.0, "net_bonds_missing_per_nm2": 7.6, "shortest_distances_A": {"bicrystal": {"Al–Al": 2.54, "Al–Sc": 2.85, "Sc–Sc": 3.39}, "bulk": {"Al–Al": 2.89, "Al–Sc": 2.89, "Sc–Sc": 4.09}}}, "structure_at_1.89_guests_per_nm2": {"guest's_place_among_the_atoms_between_counted_from_0": 23, "repeat_in_the_plane_A": [[4.0866, 0.0, 0.0], [0.0, 12.923, 0.0]], "lower_crystal": {"fills_the_heights_below_A": 4.195, "vectors_A": [[4.0866, 0.0, 0.0], [0.0, 12.923, 0.0], [0.0, -3.8769, 1.2923]], "atoms_A": [["Sc", 3.065, 8.664, 7.103], ["Al", 5.108, 6.725, 7.749], ["Al", 5.108, 9.31, 9.041], ["Al", 3.065, 7.371, 9.688]]}, "atoms_between_A": [["Al", 3.065, 9.951, 4.518], ["Sc", 3.065, 3.504, 4.525], ["Al", 1.022, 8.014, 5.181], ["Al", 1.022, 1.567, 5.165], ["Al", 3.065, 6.085, 5.839], ["Sc", 3.065, 12.549, 5.8], ["Al", 1.022, 4.154, 6.473], ["Al", 1.022, 10.595, 6.443], ["Al", 3.065, 2.214, 7.097], ["Sc", 3.065, 8.648, 7.145], ["Al", 1.021, 0.283, 7.719], ["Al", 1.022, 6.733, 7.826], ["Al", 3.065, 11.263, 8.349], ["Sc", 3.065, 4.788, 8.43], ["Al", 1.022, 9.299, 9.039], ["Al", 1.022, 2.847, 9.061], ["Sc", 3.065, 0.898, 9.656], ["Al", 3.065, 7.351, 9.841], ["Al", 1.021, 11.937, 10.278], ["Al", 1.022, 5.414, 10.38], ["Sc", 3.065, 10.02, 10.891], ["Al", 3.065, 3.403, 11.009], ["Al", 1.022, 1.489, 11.646], ["C", 3.065, 8.01, 11.799], ["Al", 1.021, 8.049, 11.806], ["Al", 3.065, 12.517, 12.327], ["Sc", 3.065, 5.909, 12.465], ["Al", 1.022, 3.943, 12.691], ["Al", 1.021, 10.753, 12.802], ["Sc", 3.065, 2.214, 13.817], ["Sc", 3.065, 8.846, 14.002], ["Al", 1.021, 0.191, 14.059], ["Al", 1.022, 6.725, 14.301], ["Al", 1.021, 4.191, 15.22], ["Al", 1.021, 10.723, 15.437], ["Al", 3.065, 6.226, 15.806], ["Al", 3.065, 12.651, 15.838], ["Al", 1.021, 8.225, 16.451], ["Sc", 1.021, 1.654, 16.542], ["Al", 3.065, 3.595, 17.013], ["Al", 3.065, 10.013, 17.071], ["Sc", 1.021, 5.563, 17.771], ["Al", 1.021, 12.0, 17.83], ["Al", 3.065, 7.495, 18.421], ["Al", 3.065, 1.009, 18.438], ["Al", 1.022, 2.967, 19.066], ["Sc", 1.022, 9.41, 19.109], ["Al", 3.065, 4.901, 19.707], ["Al", 3.065, 11.363, 19.728], ["Sc", 1.021, 0.377, 20.371], ["Al", 1.022, 6.832, 20.372], ["Al", 3.065, 2.316, 21.016], ["Al", 3.065, 8.77, 21.032], ["Sc", 1.022, 4.249, 21.657], ["Al", 1.021, 10.719, 21.681], ["Al", 3.065, 12.654, 22.324], ["Al", 3.065, 6.186, 22.301], ["Al", 1.022, 1.669, 22.965], ["Sc", 1.022, 8.131, 22.965], ["Al", 3.065, 3.605, 23.606], ["Al", 3.065, 10.068, 23.617], ["Al", 1.022, 5.536, 24.25], ["Sc", 1.022, 12.006, 24.265], ["Al", 3.065, 7.475, 24.902], ["Al", 3.065, 1.021, 24.901]], "upper_crystal": {"fills_the_heights_above_A": 25.232, "vectors_A": [[-4.0866, 0.0, 0.0], [0.0, -12.923, 0.0], [0.0, 3.8769, 1.2923]], "atoms_A": [["Sc", 1.022, 9.416, 19.094], ["Al", -1.022, 11.354, 19.74], ["Al", -1.022, 8.769, 21.032], ["Al", 1.022, 10.708, 21.679]]}}, "run_times": ["r²SCAN relaxation between two leads, in our DFT code (108 atoms): 12 s on one H200.", "r²SCAN relaxation of a bicrystal and its third vector, in our DFT code, 4 runs (88 to 177 atoms): 22 to 187 s each on 32 vCPUs (AMD EPYC, Intel Xeon).", "r²SCAN relaxation between two leads, in our DFT code, 2 runs (109 to 217 atoms): 142 to 149 s each on 32 vCPUs (AMD EPYC, Intel Xeon).", "r²SCAN transmission in our DFT code, 3 runs (156 to 313 atoms): 65 to 329 s each on one H100.", "PBEsol transmission in our DFT code, 3 runs (156 to 313 atoms): 66 to 283 s each on one H100.", "LAK transmission in our DFT code, 3 runs (156 to 313 atoms): 126 to 517 s each on one H100."]}